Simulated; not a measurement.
{"formula": "Nb3Si", "space_group": "P4_2/n", "property": "core-level shift in X-ray photoemission", "of": {"line": "Si 2p", "reference": "silicon, in space group 227"}, "method": {"name": "r²SCAN without spin–orbit coupling, with a core electron lifted to the Fermi level on one atom in a supercell of 64 atoms, and the valence electrons relaxed (ΔSCF). Our own script subtracts the reference crystal's result", "program": "VASP 6.6.1, with our DFT code and pydefect 0.10.1 for a charged supercell's images", "known_error": "In our tests on 43 lines of metals it missed the measured shifts by 0.3 eV on average, and Pd's and Pt's in intermetallics were about 0.6 too high."}, "notes": ["The reference is counted from its valence band's top, so the shift is higher than it would be from its Fermi level, by up to its gap. The reference's hole is corrected for its periodic images, and that is subtracted with it.", "A positive shift is a higher binding energy than the reference's. The initial-state part is from the level's depth in the ground state, and the screening part is positive where the hole is screened less well than in the reference. Satellites, vibrations and surfaces are left out.", "The level's depth is from the crystal's own cell, and the screening part from two runs of the supercell with the same settings, with the hole and without. There the hole's atom is a species of its own, and the others may have softer PAW files.", "The reference was calculated at its measured structure."], "structure": {"origin_choice": 2, "cell": {"a": 10.227, "c": 5.206}, "sites": [["Nb", "8g", 0.0363, 0.5602, 0.2351], ["Nb", "8g", 0.1042, 0.2336, 0.0239], ["Nb", "8g", 0.153, 0.6652, 0.7158], ["Si", "8g", 0.0443, 0.2217, 0.5303]], "relaxed_in": "r²SCAN", "starting_structure": "a measured one from the Crystallography Open Database"}, "values": {"binding_energy_from_the_fermi_level_eV": 98.1, "binding_energy_shift_eV": -0.69, "initial_state_part_eV": -0.5, "screening_part_eV": -0.19, "counted_from": "the Fermi level", "reference_counted_from": "the valence band's top"}, "ground_state": {"method": "r²SCAN", "program": "our DFT code", "energy_above_hull_meV_per_atom": 11, "magnetic_order": "none"}, "run_times": {"this_property": ["Our DFT code, r²SCAN DFPT permittivity and Born charges with their ground state (2 atoms, 9×9×9 k-mesh, 10×10×10 k-mesh for the field's response in a reduced basis): 9 s on 4 vCPUs (Intel Xeon).", "pydefect, image-charge correction: 2 s on 4 vCPUs (AMD EPYC).", "Its runs, timed or not, include those on its reference."]}}